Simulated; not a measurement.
{"formula": "RbSrErBr6", "space_group": "P-31c", "property": "relaxed structure and formation energy", "method": {"name": "r²SCAN+rVV10", "program": "our DFT code"}, "notes": ["A learned potential took the relaxation's first steps, and DFT finished it. No distortion of lower symmetry was looked for, except any that an order of spins or orbitals brings, so the crystal may be unstable against one.", "The hull is built from a list of measured and predicted phases of these elements, in the same method. Most of those were relaxed by a learned potential and then loosely by DFT, which in a few left the potential's cell as it was.", "Our list of phases has no other structure of this formula, so none was compared.", "Er is calculated as trivalent, with its 4f electrons held in the core, so their moment and levels are left out. Its PAW file is pslibrary's, regenerated with an added f projector that was set by agreement with VASP.", "Holding 4f in the core leaves false steps in formation energy from one lanthanide to the next. The energy above the hull mostly cancels these steps. A frozen 4f shell overstates the lanthanides' contraction. In our r²SCAN tests against measured cells, insulators' volumes were typically 2% too large with Pr or Nd and 1 to 2% too small with Dy to Tm, against 0.5% too large with Y, La or Lu.", "The gap in r²SCAN+rVV10 is usually too narrow, but the 4f levels that are left out, above all Pr's and Tb's, can really lie inside a wide gap, and make the real one narrower still."], "values": {"formation_energy_eV_per_atom": -2.188, "energy_above_hull_meV_per_atom": 33, "band_gap_eV": 5.23, "gap_is_direct": false, "least_direct_gap_eV": 5.26, "density_g_per_cm3": 3.94, "volume_Å3_per_atom": 38.4, "magnetic_order_without_4f_moments": "none", "dimensions_of_bonding": 3, "is_polar": false, "nearest_neighbours_Å": {"Er–Br": 2.77, "Sr–Br": 3.03, "Rb–Br": 3.37}, "neighbours": {"Rb": "6 Br at 3.37 Å [RbBr₆ octahedron, angles 86 to 94°]", "Sr": "6 Br at 3.03 Å [SrBr₆ octahedron, angles 77 to 96°]", "Er": "6 Br at 2.77 Å [ErBr₆ octahedron, angles 86 to 96°]", "Br": "1 Er at 2.77 Å, 1 Sr at 3.03 Å and 1 Rb at 3.37 Å"}, "lowest_mixture_of_other_formulas": [{"formula": "RbSr2Br5", "space_group": "P2_1/c", "share_of_atoms": 0.444, "formation_energy_eV_per_atom": -2.347, "structure_is_from": "the Materials Project"}, {"formula": "ErBr3", "space_group": "C2/m", "share_of_atoms": 0.333, "formation_energy_eV_per_atom": -2.126, "structure_is_by_analogy": true}, {"formula": "Rb2ErBr5", "space_group": "Pnma", "share_of_atoms": 0.222, "formation_energy_eV_per_atom": -2.11, "structure_is_by_analogy": true}], "energy_above_that_mixture_meV_per_atom": 33}, "structure": {"cell": {"a": 7.61, "c": 13.783}, "sites": [["Rb", "2b", 0, 0, 0], ["Sr", "2c", "1/3", "2/3", 0.25], ["Er", "2d", "2/3", "1/3", 0.25], ["Br", "12i", 0.0264, 0.3857, 0.6322]], "relaxed_in": "r²SCAN+rVV10", "before_relaxation": {"source": "a calculated one from the Alexandria database", "space_group": "P-31c", "cell": {"a": 7.71, "c": 14.682}, "sites": [["Rb", "2b", 0, 0, 0], ["Sr", "2c", "1/3", "2/3", 0.25], ["Er", "2d", "2/3", "1/3", 0.25], ["Br", "12i", 0.0268, 0.3846, 0.6391]]}}, "notes_on_the_results": {"notes": ["Through its 6 Br, Sr shares edges with 3 Er. Through its 6 Br, Er shares edges with 3 Sr. That count leaves out Rb.", "The formation energy is relative to bcc Rb, fcc Sr (ferromagnetic in r²SCAN+rVV10, unlike the real metal; the moments lower that metal by about 8 meV per Sr atom), hcp Er (taken without spin, though weak 5d moments would lower that metal by about 20 meV per atom in r²SCAN with 4f frozen) and solid Br₂.", "No moments survive from a start with parallel spins.", "The band gap is indirect, from a point near k = (0.2, 0, 0) to M. At their nearest, the two edges' k-points lie 0.29 Å⁻¹ apart. The least direct gap lies at M. Here k is in the reciprocal axes of the conventional cell."], "on_the_method": {"known_error": "On compounds with a large volume per atom in our tests, it missed measured formation enthalpies by 0.06 eV per atom and volumes by 1.7% on average. Its competing phases and elements may have used any of our builds. Put on one zero, their energies agreed within 0.13 meV per atom in nine of ten, but about one magnetic run in fifty ended in another state."}}, "run_times": {"relaxation_and_ground_state": ["The learned potential PET-OMat, first guess at the structure, which DFT may not use (18 atoms): 13 s on 4 vCPUs (AMD EPYC).", "Our DFT code, r²SCAN+rVV10 single point (18 atoms, 18 k-points, spin-polarised): 43 s on 4 vCPUs (Intel Xeon).", "Our DFT code, r²SCAN+rVV10 relaxation, 3 runs (18 atoms): from 6 s (18 k-points, 2 steps) to 20 s (18 k-points, 7 steps) on 16 vCPUs (Intel Xeon), summing to 39 s.", "Our DFT code, r²SCAN+rVV10 single point with band energies, 2 runs (18 atoms, 18 k-points): 16 s (bands at 30 k-points) and 22 s (bands at 40 k-points) on 16 vCPUs (Intel Xeon).", "Together these used 24 vCPU-minutes."]}}